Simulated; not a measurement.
{"formula": "Zn4MnS5", "space_group": "Cm", "property": "effective masses", "method": {"name": "r²SCAN without spin–orbit coupling or phonons, as the bare bands' conductivity masses, averaged over each edge's carriers at 300 K", "program": "The DFT code and BoltzTraP2 26.3.1", "known_error": "We have no test on magnets, whose masses depend strongly on the functional."}, "notes": ["A carrier's mass is the harmonic mean over directions.", "The distance to the next band is the least at one k-point, among the states within 0.1 eV of the edge.", "The masses are averaged over magnetic domains.", "The moments are held in their order, which a real crystal may have lost at 300 K. Another order, even of nearly the same energy, can halve or double a heavy mass.", "The remaining notes are on the crystal's structure and ground state.", "r²SCAN can choose the wrong magnetic order, or give one to a crystal that really has none."], "caution": "The crystal's structure or ground state is in some doubt; see the notes after the results.", "structure": {"cell": {"a": 33.246, "b": 3.819, "c": 6.291, "beta": 89.92}, "sites": [["Zn", "2a", 0, 0, 0], ["Zn", "2a", 0.0651, 0, 0.5], ["Zn", "2a", 0.1962, 0, -0.0018], ["Zn", "2a", 0.2638, 0, 0.4979], ["Zn", "2a", 0.466, 0, 0.4991], ["Zn", "2a", 0.5981, 0, -0.0008], ["Zn", "2a", 0.6644, 0, 0.4994], ["Zn", "2a", 0.865, 0, 0.4975], ["Mn", "2a", 0.3995, 0, 0.9984], ["Mn", "2a", 0.7969, 0, 0.9974], ["S", "2a", 0.0658, 0, 0.1271], ["S", "2a", 0.1975, 0, 0.6257], ["S", "2a", 0.2619, 0, 0.127], ["S", "2a", 0.3989, 0, 0.6158], ["S", "2a", 0.4676, 0, 0.1274], ["S", "2a", 0.5981, 0, 0.6263], ["S", "2a", 0.6639, 0, 0.1264], ["S", "2a", 0.798, 0, 0.615], ["S", "2a", 0.8646, 0, 0.1271], ["S", "2a", 0.9988, 0, 0.6271]], "relaxed_in": "r²SCAN", "starting_structure": "a calculated one from the Materials Project"}, "values": {"electron_mass_mₑ": 0.63, "electron_masses_by_direction_mₑ": {"at 7° from the normal to the ab plane": 0.59, "along b": 0.62, "at 7° from a": 0.7}, "electron_density_of_states_mass_mₑ": 0.48, "effective_density_of_conduction_states_at_300_K_per_cm3": 8.5e+18, "distance_to_the_next_conduction_band_of_its_spin_eV": 0.16, "hole_mass_mₑ": 2.9, "hole_masses_by_direction_mₑ": {"at 19° from c": 2.1, "at 19° from the normal to the bc plane": 2.4, "along b": 7.1}, "hole_density_of_states_mass_mₑ": 2.4, "effective_density_of_valence_states_at_300_K_per_cm3": 9.5e+19, "distance_to_the_next_valence_band_of_its_spin_eV": 0.13}, "ground_state": {"method": "r²SCAN", "program": "dft", "energy_above_hull_meV_per_atom": 10, "magnetic_order": "antiferromagnetic"}, "notes_on_the_results": {"notes": ["The magnetic cell is twice as large as the crystal's primitive cell. That folds the bands, so the next band can be the same one, brought from another wavevector.", "The remaining notes are on the crystal's structure and ground state.", "In its magnetic order, a distortion shifts atoms by up to 0.02 Å, which is averaged out in the structure that is given.", "Without a U, the gap in r²SCAN of a compound with moments on an open d shell can be several times too narrow."]}, "run_times": {"this_property": ["r²SCAN single point with band energies, 8 runs (40 atoms, 50 k-points, spin-polarised): from 52 s (bands at 38 k-points) to 10 min (bands at 160 k-points) on 16 vCPUs, summing to 55 min.", "BoltzTraP2, band interpolation and Boltzmann transport (40 atoms, 22 bands, 574 irreducible k-points): 32 s on 4 vCPUs (AMD EPYC).", "Together these used 15 vCPU-hours."]}}